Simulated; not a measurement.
{"formula": "Ag3GeCl2F6", "space_group": "C2/m", "property": "plasma frequency and Fermi velocity", "method": {"name": "r²SCAN", "program": "The DFT code and BoltzTraP2 26.3.1", "known_error": "In our tests on 28 metals, its plasma frequencies missed the measured ones by 13% in the median and were mostly too high, most of all in the magnets Fe and FeSn, at 1.7 and 2.6 times the measured."}, "notes": ["BoltzTraP2 interpolated the bands from 800 irreducible k-points. The sums over the Fermi surface are at 300 K, without spin–orbit coupling. The plasma frequency is Drude's, unscreened. All electrons are taken to have one mean free path λ, which isn't calculated. Correlations that make electrons heavier are left out.", "These are the figures of the magnetic order that is given, and can change much with that order.", "The remaining notes are on the crystal's structure and ground state.", "Without a U, r²SCAN can turn an insulating oxide or halide with moments into a metal.", "r²SCAN can give a metal moments that are too large, or that the real one lacks, and can choose the wrong order."], "caution": "The crystal's structure or ground state is in some doubt; see the notes after the results.", "values": {"plasma_frequency_eV": 1.12, "rms_fermi_velocity_1e5_m_per_s": 1.63, "resistivity_times_mean_free_path_1e-16_ohm_m2": 67.8, "lowest_plasma_frequency_eV": 0.7, "highest_plasma_frequency_eV": 1.53, "resistivity_times_mean_free_path_along_best_axis_1e-16_ohm_m2": 39.5, "resistivity_times_mean_free_path_along_worst_axis_1e-16_ohm_m2": 148, "spin_polarisation_of_current_percent": -73}, "structure": {"cell": {"a": 12.651, "b": 6.36, "c": 4.749, "beta": 88.77}, "sites": [["Ag", "2a", 0, 0, 0], ["Ag", "4f", 0.25, 0.25, 0.5], ["Ge", "2d", 0, 0.5, 0.5], ["Cl", "4i", 0.1857, 0, 0.1419], ["F", "4i", 0.3837, 0, 0.7226], ["F", "8j", 0.061, 0.2958, 0.7091]], "relaxed_in": "r²SCAN", "starting_structure": "a calculated one from the Alexandria database"}, "ground_state": {"method": "r²SCAN", "program": "dft", "energy_above_hull_meV_per_atom": 0, "magnetic_order": "ferromagnetic", "kind_of_order_is_decided_in_this_method": false}, "notes_on_the_results": {"notes": ["The plasma frequency is 1.53 eV at 24° from [101], 0.96 along b and 0.70 at 25° from [10−1], with a root mean square of 1.12.", "The resistivity times λ is 39.5 × 10⁻¹⁶ Ω m² at 25° from [101], 82.0 along b and 148 at 24° from [10−1], with a harmonic mean of 67.8.", "The mean plasma frequency is 0.41 eV for the majority spin and 1.04 eV for the minority spin, which add in squares. In these sums the two spins have 0.05 and 0.23 states per eV and atom, with root-mean-square velocities of 1.38 and 1.69 × 10⁵ m/s. With one relaxation time, the current's spin polarisation is 73%, in favour of the minority spin.", "The remaining notes are on the crystal's structure and ground state.", "The magnetic order is undecided, since the lowest states are too close to rank with confidence.", "The ground state's Fermi level lies about 0.5 eV below a gap of about 2.4 eV, with 1 hole between them for every 12 atoms."]}, "run_times": {"this_property": ["r²SCAN single point with band energies, 6 runs (12 atoms, 512 k-points, spin-polarised): from 24 s (bands at 320 k-points) to 58 s (bands at 311 k-points) on 16 vCPUs, summing to 3.1 min.", "BoltzTraP2, band interpolation and Boltzmann transport, 3 runs (12 atoms, 6 bands): from 3 s (112 irreducible k-points) to 4 s (800 irreducible k-points) on 4 vCPUs (AMD EPYC), summing to 10 s.", "Together these used 51 vCPU-minutes."]}}